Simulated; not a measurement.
{"formula": "La2ThSe5", "space_group": "Pnma", "property": "refractive index and optical absorption", "method": {"name": "r²SCAN+rVV10 by independent particles, moved to HSE06's gap, without excitons, local fields, phonons or spin–orbit coupling", "program": "dft", "known_error": "In our tests on 54 crystals with direct gaps over 1.2 eV, it missed the refractive index measured below the gap by 3% on average, while Abbe numbers were about a quarter too high, and absorption near the edge was often only half the measured."}, "notes": ["r²SCAN+rVV10 misplaces the f levels of La, so the transitions from or to them are unreliable.", "The onsets share the error of HSE06's gap. In our tests on 150 semiconductors to which it gave 1 to 4 eV, HSE06 missed the measured gap by 0.3 eV on average, and was up to about 1 eV too narrow in ionic ones.", "The remaining notes are on the crystal's structure and ground state.", "The gap in r²SCAN+rVV10 is typically 20 to 30% too narrow, by our tests.", "With spin–orbit coupling a gap in r²SCAN+rVV10 is usually too narrow, so it needn't be nearer the real one than the gap without."], "caution": "Some of these results are doubtful; see the notes after them.", "structure": {"cell": {"a": 12.591, "b": 8.671, "c": 7.945}, "sites": [["La", "8d", 0.1772, 0.0003, 0.0257], ["Th", "4c", 0.009, 0.25, 0.5758], ["Se", "4c", 0.0014, 0.25, 0.9586], ["Se", "4c", 0.1872, 0.25, 0.3319], ["Se", "4c", 0.2832, 0.25, 0.8049], ["Se", "8d", 0.0962, 0.5436, 0.6664]], "relaxed_in": "r²SCAN+rVV10", "starting_structure": "a calculated one from the Materials Project"}, "values": {"refractive_index_at_long_wavelengths": 2.84, "electronic_permittivity": 8.05, "refractive_index_at_589_nm": 3.15, "refractive_index_at_589_nm_by_polarisation": {"along a": 3.15, "along b": 3.18, "along c": 3.12}, "birefringence_at_long_wavelengths": 0.031, "birefringence_at_589_nm": 0.063, "abbe_number": null, "onset_of_direct_absorption_at_1_per_μm_eV": 2.4, "onset_above_band_gap_eV": 0.61, "onset_of_direct_absorption_at_10_per_μm_eV": 2.99, "direct_absorption_at_589_nm_per_μm": 0.59, "efficiency_of_an_ideal_solar_cell_0.5_μm_thick_by_direct_absorption_percent": 13.9}, "ground_state": {"method": "r²SCAN+rVV10", "program": "dft", "energy_above_hull_meV_per_atom": 0, "magnetic_order": "none"}, "notes_on_the_results": {"notes": ["Every transition is moved up by 0.37 eV, which makes the least direct gap 1.79 eV, as in HSE06. That is also its band gap.", "The transition across r²SCAN+rVV10's least direct gap, at Γ, is weak: its Kane energy 2|p|²/m is 0.03 eV, as a mean over polarisations (0.00 along a, 0.00 along b and 0.09 along c). The first transition at that point whose mean Kane energy is 1 eV or more lies 0.98 eV higher.", "Direct absorption that is under 1 per μm, but can still matter in a thick piece, begins at the least direct gap of 1.79 eV.", "Some polarisation reaches 1 per μm at 2.07 eV, and at 2.49 eV all of them do, a spread of 0.42 eV. By axis, it is first reached at 2.41 eV along a, 2.07 eV along b and 2.49 eV along c. In between, the strongest absorption falls back to 1.3 per μm, at 2.39 eV.", "Up to 9 eV, the mean ε₂, smoothed by 0.1 eV, has a peak of 11 at 4.7 eV.", "Light of 589 nm lies above the direct gap, so the index there is the real part of a complex one, which we haven't tested and which can change fast with the wavelength. The mean index rises by 0.2820 from 656 to 486 nm, for an Abbe number of 7.6, which doesn't count, since the crystal absorbs at or near those wavelengths.", "Sunlight (AM1.5G) offers 19.9 mA/cm² above the band gap of 1.79 eV, of which a film 500 nm thick on a mirror, with no reflection at its front, absorbs 10.2. With only the radiative loss of a perfect absorber with that gap, a film's efficiency would be 13.9%.", "Spin–orbit coupling, which is left out, narrows the least direct gap by 0.16 eV, and may move the onsets by as much. The absorption at 589 nm could then be much stronger.", "The remaining notes are on the crystal's structure and ground state.", "The ground state's band edges weren't searched for again with spin–orbit coupling, so its gap with that may be too wide."]}, "run_times": {"this_property": ["HSE06 single point with band energies (32 atoms, 12 k-points, bands at 6 k-points): 69 s on 32 vCPUs (AMD EPYC).", "r²SCAN+rVV10 single point with independent-particle optics (32 atoms, 24 k-points, 12-point k-mesh for the optics, 527 bands, k·p interpolation between the k-points): 2.5 min on 16 vCPUs (AMD EPYC).", "r²SCAN+rVV10 single point with independent-particle optics (32 atoms, 24 k-points, 1 k-point for the optics, 193 empty bands): 62 s on 16 vCPUs (AMD EPYC).", "Together these used 93 vCPU-minutes."]}}